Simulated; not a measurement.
{"formula": "Mg2Au2Ga3", "space_group": "C2/m", "property": "orbital make-up of the electronic states", "method": {"name": "r²SCAN, with Löwdin's projections of the states", "program": "our DFT code", "known_error": "In our tests on 61 crystals, our DFT code and VASP agreed within 0.05 eV on a centre and 1 point on a share nine times in ten, but another choice of orbitals often changes a share by 10 to 60% of itself, and typically moves a centre by 0.1 eV, or by 0.3 for an early metal's d and 0.7 for a metal's p."}, "notes": ["Our DFT code projects the states on free atoms' orbitals, made orthogonal by Löwdin's method, and our own script averages over energy, so counts and shares are approximate.", "A shell's centre is the mean energy of the middle 80% of its filled states, over all its element's atoms, and its marks are the means around their 10% and 90% points. Its count includes its share of the bonds, so a formally empty shell has one too.", "Energies are from the Fermi level, and states are counted down to −12 eV, or −17 for Ga 4s and Ga 4p. A shell may have gaps between its marks, so its centre is a mean and needn't be a level. Weight in a distant band can pull a mark far out, and the centre too.", "Densities of states are of both spins, and are converged to about 5%, except beside narrow peaks and in dips. Those at the Fermi level are averaged over about 0.1 eV, so beside a steep edge they take in its tail.", "The rest of the states lies in shells that aren't named, such as most elements' outer s, or in no orbital, as between the atoms. Most metals' empty p shells aren't projected on, so their neighbours' counts and shares take in part of that weight.", "These states are calculated without spin–orbit coupling, which would split Au 5d."], "structure": {"cell": {"a": 9.62, "b": 4.175, "c": 6.896, "beta": 112.9}, "sites": [["Mg", "4i", 0.3422, 0, 0.1955], ["Au", "4i", 0.356, 0, 0.7816], ["Ga", "2a", 0, 0, 0], ["Ga", "4i", 0.1115, 0, 0.4457]], "relaxed_in": "r²SCAN", "starting_structure": "a calculated one from the Alexandria database"}, "values": {"filled_shells": {"Au 5d": {"electrons_per_atom": 9.6, "centre_eV": -5.79, "lower_mark_eV": -6.9, "upper_mark_eV": -4.5}, "Ga 4s": {"electrons_per_atom": 1.3, "centre_eV": -6.77, "lower_mark_eV": -10.1, "upper_mark_eV": -1.7}, "Ga 4p": {"electrons_per_atom": 2.6, "centre_eV": -3.88, "lower_mark_eV": -8.2, "upper_mark_eV": -0.7}}, "states_at_the_fermi_level_per_eV_per_atom": 0.26, "mean_states_per_eV_per_atom_in_ranges_from_the_fermi_level": {"−1.5 to 0 eV": 0.3, "−0.3 to 0 eV": 0.3, "0 to 0.3 eV": 0.26, "0 to 1.5 eV": 0.3}, "shares_at_the_fermi_level_percent": {"Ga 4p": 53, "Ga 4s": 12, "Au 5d": 9, "the rest": 26}, "states_at_the_fermi_level_per_eV_per_atom_of_its_element": {"Au 5d": 0.08, "Ga 4s": 0.076, "Ga 4p": 0.33}}, "ground_state": {"method": "r²SCAN", "program": "our DFT code", "energy_above_hull_meV_per_atom": 67, "magnetic_order": "none"}, "notes_on_the_results": {"notes": ["Within 1.5 eV of the Fermi level the density of states, per eV and atom and averaged over about 0.1 eV, is highest (0.36) at +1.25 eV. Within 1.5 eV of the Fermi level it is lowest (0.26) at +0.15 eV."]}, "run_times": {"this_property": ["Our DFT code, r²SCAN single point with density of states (7 atoms, 600 k-points, 3,179-point k-mesh for the density of states): 31 s on 16 vCPUs (AMD EPYC)."]}}